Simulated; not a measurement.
{"material": "amorphous Ti₆₅Hf₂₅Y₁₀ oxide", "nominal_atomic_percent": {"Hf": 8.47, "O": 66.1, "Ti": 22.03, "Y": 3.39}, "how_its_cells_were_made": "The learned potential PET-MAD-S 1.6 cooled 6 melts of about 100 atoms (starting temperature 3700 to 4100 K) at 82 to 91 K/ps, with its pressure corrected to DFT's, to 45% of their starting temperature, and then to 300 K in a few ps. VASP, in r²SCAN+rVV10 without spin, then relaxed each glass's atoms and volume at 0 K. Springs kept the hot anions from pairing. So fast a quench leaves more disorder than a real glass has, and the composition may really crystallise or unmix.", "cell": "Number 3 of 6. One cell's values scatter about the glass's.", "atoms_in_the_cell": {"Hf": 8, "O": 66, "Ti": 22, "Y": 4}, "structure": {"method": "A learned potential's quench, last relaxed in r²SCAN+rVV10 by our DFT code.", "cubic_cell_side_angstrom": 10.508, "positions_angstrom": {"Hf": [[3.54, 0.07, 0.55], [4.47, 7.28, 0.28], [1.66, 5.95, 8.61], [8.32, 5.43, 5.09], [5.41, 3.27, 10.22], [5.36, 3.01, 4.12], [2.31, 8.07, 5.59], [10.07, 5.54, 2.05]], "O": [[1.21, 3.94, 8.5], [8.01, 4.54, 9.55], [1.18, 6.91, 6.79], [7.29, 5.35, 6.94], [2.62, 6.13, 4.79], [4.45, 9.12, 9.73], [10.09, 6.33, 4.07], [5.93, 7.15, 3.05], [8.72, 8.41, 2.46], [3.32, 5.45, 7.47], [3.62, 2.63, 3.02], [10.4, 2.09, 9.92], [1.25, 4.69, 3.05], [6.8, 4.64, 4.01], [6.82, 8.4, 7.65], [9.05, 8.04, 10.36], [2.78, 10.41, 2.57], [1.19, 8.45, 3.86], [6.81, 2.6, 6.26], [3.43, 3.27, 10.25], [5.23, 1.27, 0.67], [0.96, 1.6, 7.57], [3.4, 2.47, 7.81], [1.96, 1.61, 0.82], [0.2, 4.35, 0.62], [9.6, 1.98, 5.31], [4.6, 4.8, 3.07], [8.1, 5.72, 1.68], [10.3, 9.83, 9.02], [1.65, 3.6, 5.62], [4.8, 1.32, 5.12], [9.15, 7.92, 7.28], [5.53, 4.21, 8.38], [2.87, 6.08, 10.19], [10.49, 10.12, 1.17], [6.35, 9.57, 5.07], [0.38, 1.86, 2.97], [7.69, 0.03, 0.15], [0.51, 7.22, 1.48], [2.27, 8.87, 0.66], [4.48, 8.94, 1.72], [1.22, 7.87, 9.15], [10.09, 5.82, 8.91], [6.55, 7.68, 0.23], [3.68, 8.74, 6.91], [6.44, 3.28, 1.57], [10.0, 4.68, 5.98], [6.86, 2.21, 9.13], [3.34, 6.76, 2.15], [6.68, 10.01, 2.35], [4.62, 4.07, 5.7], [8.08, 7.4, 4.91], [9.32, 9.59, 5.0], [2.71, 0.54, 9.24], [9.12, 2.98, 7.87], [8.76, 1.8, 1.67], [5.25, 0.2, 7.55], [5.16, 6.87, 8.65], [9.18, 4.04, 3.5], [7.92, 0.15, 6.9], [5.17, 6.65, 5.66], [7.1, 1.82, 3.57], [5.26, 5.28, 0.62], [1.23, 9.51, 6.5], [3.83, 8.37, 4.11], [2.14, 1.04, 5.02]], "Ti": [[7.75, 8.83, 0.92], [7.22, 3.49, 7.82], [6.24, 0.77, 6.12], [0.25, 8.63, 7.73], [6.5, 5.09, 2.11], [1.93, 2.21, 9.36], [0.04, 2.8, 6.57], [9.03, 2.28, 3.58], [0.36, 8.59, 0.16], [6.94, 1.19, 1.62], [2.24, 1.46, 3.38], [5.58, 8.89, 3.39], [4.39, 6.34, 4.03], [1.0, 5.18, 4.77], [2.51, 8.45, 2.45], [9.81, 4.12, 9.46], [3.16, 3.8, 6.7], [0.1, 1.38, 1.16], [5.24, 5.73, 7.25], [9.68, 8.26, 3.91], [7.94, 8.92, 6.13], [5.1, 8.88, 8.04]], "Y": [[7.94, 6.76, 8.92], [2.95, 0.48, 6.94], [2.89, 4.59, 1.5], [8.74, 0.84, 8.83]]}}, "density": {"method": "The volume that VASP's r²SCAN+rVV10 gave after the learned potential's quench.", "known_error": "It was 4% from the measured density (root mean square) in 45 oxide glasses and dense films.", "g_per_cm3": 5.57}, "thermal_conductivity": {"method": "Calculated by the harmonic theory of Allen and Feldman, in r²SCAN+rVV10 without spin, by our plane-wave PAW DFT code. That relaxed the cell's atoms again at its volume, to 0.003 eV/Å, and found its force constants by perturbation theory, at 500 eV and Γ. They were interpolated to 4×4×4 wavevectors, with the long-ranged forces of the Born charges. A mode's diffusivity sums its couplings to the others by the heat flux, and we gave that sum's delta function a Gaussian's standard deviation of 1.2 meV, which is four spacings of the lower half of the modes. The modes have Bose–Einstein statistics, and the structure is frozen at every temperature. Anharmonicity, the long free paths of sound waves, any electrons' heat and a film's interfaces are left out.", "known_error": "It usually reads low, and it failed its check on films. For about 55 bulk oxide glasses at room temperature, it gave a median 0.8 of the measured value, and 0.65 to 1.1 for eight in ten. About a quarter of those were measured as diffusivities, which we multiplied by our own heat capacities. For 19 oxide and nitride films the median was 0.8 too, but that range was 0.5 to 1.6, and it predicted the changes between one laboratory's films no better than assuming none. In–Zn and In–Ga–Zn oxides read 0.45 to 0.75, and no oxide of Hf or Zr could be checked. Other temperatures are nearly unchecked, and the cold values can be much lower still, as Si₃N₄'s was at 100 K.", "cautions": ["Some of these results are doubtful; see the notes after them."], "at_300_k_w_per_m_k": 1.04, "along_x_y_and_z_at_300_k_w_per_m_k": [1.07, 1.01, 1.03], "by_temperature_w_per_m_k": {"100 K": 0.47, "150 K": 0.682, "200 K": 0.84, "250 K": 0.954, "300 K": 1.04, "400 K": 1.14, "500 K": 1.2, "600 K": 1.24}, "notes_on_the_results": {"cautions": ["In this cell, some interpolated modes away from Γ are imaginary, and are left out."]}}, "dielectric_response": {"method": "Perturbation theory in r²SCAN+rVV10 by our DFT code, on a shifted 2×2×2 mesh, with the ions' part from the harmonic modes at Γ. One soft mode can dominate that part in a cell.", "known_error": "These weren't themselves checked against measurements. In 356 oxide cells both constants were a median 2% above those of a method in VASP, whose static constant erred by about 25% against measured oxides. That one was 1.6 to 1.8 times too high for five of nine films with much La or Zr, and only 0.4 to 0.6 of the four highest measured constants, those of Nb₂O₅, SrTa₂O₆, LaLuO₃ and a bismuth borate.", "electronic_dielectric_constant": 5.08, "static_dielectric_constant": 25.1, "mean_born_charges_e": {"Hf": 5.34, "O": -2.56, "Ti": 4.98, "Y": 4.19}}, "run_times": ["r²SCAN+rVV10 relaxation, perturbation theory with a field and Allen–Feldman sums in our DFT code (100 atoms): 546 s on 16 vCPUs (AMD EPYC)."]}